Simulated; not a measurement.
{"formula": "YN", "space_group": "Fm-3m", "property": "the gap in a hybrid whose share of exact exchange follows the crystal's screening", "method": {"name": "a dielectric-dependent hybrid, starting from the crystal as relaxed in r²SCAN", "program": "dft", "run_in": "DD-r²SCANH with spin–orbit coupling", "in_general": "DD-r²SCANH is r²SCAN with a share 1/ε∞ of exact exchange at every range. Elements beyond Ni bring spin–orbit coupling, except beside some lanthanides. Zero-point motion, narrowing wide gaps by up to 1 eV, is omitted. Allowing for both, over 39 solids (Riemelmoser et al., 2026, Nat. Commun. 17, 8323) its mean error was 0.1 eV for gaps under 4.5 eV and 0.4 above. HSE06 rivals it only below 2 eV. The DFT code gives the permittivity and the levels, and our own scripts find the band edges among them.", "caveats": ["This hybrid has no fitted number, but its authors chose r²SCAN as its base by agreement with measured band gaps, and this crystal may have been among those compared."]}, "notes": ["The DFT code calculated the crystal as relaxed in r²SCAN, with no atom moved, in the dielectric-dependent hybrid DD-r²SCANH, which here is r²SCAN with 10.5% exact exchange at every range.", "That share is the inverse of the electronic permittivity, which by perturbation theory in r²SCAN is 9.56."], "structure": {"cell": {"a": 4.896}, "sites": [["Y", "4a", 0, 0, 0], ["N", "4b", 0.5, 0.5, 0.5]], "relaxed_in": "r²SCAN", "starting_structure": "a measured one from the Crystallography Open Database"}, "values": {"band_gap_by_DD-r²SCANH_in_eV": 1.15, "excess_of_the_least_direct_gap_over_the_band_gap_by_DD-r²SCANH_in_eV": 0.4, "electronic_permittivity_by_r²SCAN": 9.56}, "notes_on_the_results": {"notes": ["Band gap in DD-r²SCANH, with spin–orbit coupling: 1.15 eV, indirect, from Γ to X. The least direct gap is 1.55 eV, at X. Without the coupling the band gap is 1.17 eV."]}, "run_times": {"this_calculation": ["r²SCAN DFPT permittivity and Born charges with their ground state (2 atoms, 9×9×9 k-mesh, 12×12×12 k-mesh for the field's response in a reduced basis): 17 s on 4 vCPUs (AMD EPYC).", "r²SCAN-based global hybrid single point (2 atoms, 8×8×8 k-mesh): 4 s on 16 vCPUs (AMD EPYC).", "r²SCAN+SOC single point with band energies (2 atoms, 7×7×7 k-mesh, with a search for the band edges over many further k-points): 4 s on 4 vCPUs (AMD EPYC).", "r²SCAN-based global hybrid+SOC single point (2 atoms, 8×8×8 k-mesh): 11 s on 16 vCPUs (Intel Xeon).", "Together these used 5.4 vCPU-minutes."]}}